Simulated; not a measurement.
{"formula": "YSbS3", "space_group": "P2_1/m", "property": "doping limits", "method": {"name": "r²SCAN+rVV10 supercells of the charged native defects, at one k-point, corrected for their size, and set against HSE06's band edges", "program": "VASP 6.6.1, with our DFT code for the band edges and the permittivity, and pydefect 0.10.1 for the correction", "known_error": "Where two crystals' limits differed by 0.75 eV or more, the one with the lower value had reached the higher measured carrier density in 26 of 26 p-type pairs, mostly against three oxides, and 36 of 47 n-type ones, and in wide gaps the limits can be too hopeful by 0.7 eV or more."}, "notes": ["The limits are from vacancies of Y, Sb and S; interstitial Y, Sb and S; the antisites S on Y, S on Sb, Y on S, Sb on Y and Sb on S. Net charges are in brackets, with any spin. With its electrons paired, each is taken at its usual charges, or, if it has none, at growing charges of both signs, up to one that is too great for it, and beyond 4 only as far as its ions' full charges lead. Unpaired electrons are tried where one of those states has a level for them. A listed state needn't be the defect's stable one anywhere in the gap, and at a high charge may include carriers that the host traps beside it. The supercell has 50 atoms, and its images lie 11.0 Å apart. There, at one mean-value k-point, away from Γ, VASP relaxed 77 defect structures with PBEsol, and then, with r²SCAN+rVV10, each defect's best at each charge that it held. A relaxation stops, often at its first step in the second functional, once it is predicted to gain under 4 meV more in the first or 8 meV in the second, and that gain is counted. One that runs out of steps may have up to 50 meV left. The size correction (after Kumagai and Oba) uses a static permittivity of 14 to 41 by axis.", "A limit is the Fermi level at which the first of these native defects costs nothing, and says nothing of whether a dopant dissolves or is shallow.", "The remaining notes are on the crystal's structure and ground state.", "Without spin–orbit coupling, a narrow gap in r²SCAN+rVV10 of a compound of Sb, Te, Hg or Tl can be too wide as well as too narrow."], "caution": "Some of these results are doubtful; see the notes after them.", "structure": {"cell": {"a": 7.529, "b": 3.992, "c": 7.664, "beta": 94.54}, "sites": [["Y", "2e", 0.0853, 0.25, 0.241], ["Sb", "2e", 0.4096, 0.25, 0.8234], ["S", "2e", 0.1298, 0.25, 0.6258], ["S", "2e", 0.462, 0.25, 0.3345], ["S", "2e", 0.8115, 0.25, 0.9727]], "relaxed_in": "r²SCAN+rVV10", "starting_structure": "a calculated one from the Alexandria database"}, "values": {"host_band_gap_eV": 1.38, "p_type_limit_above_valence_band_eV": -0.06, "n_type_limit_below_conduction_band_eV": 0.18, "growth_for_these_limits": "the best for each doping"}, "ground_state": {"method": "r²SCAN+rVV10", "program": "our DFT code", "energy_above_hull_meV_per_atom": 32, "magnetic_order": "none"}, "notes_on_the_results": {"notes": ["Aligned by the mean electrostatic potential, HSE06's valence-band top lies 0.24 eV below r²SCAN+rVV10's, and its conduction-band bottom 0.18 eV above r²SCAN+rVV10's, whose gap is 0.96 eV with the supercell's settings. These values leave out spin–orbit coupling, which narrows the ground state's gap by 0.02 eV. The chemical potentials are bounded by the crystal's competing phases, calculated in our DFT code with r²SCAN+rVV10 at 0 K. Any lower form of its own formula is ignored. These energies put the crystal 32 meV per atom above its competing phases of other formulas, so it is taken as level with them, which narrows the chemical potentials' range or fixes them.", "p-type limit: −0.06 eV, counted from the valence-band top into the gap, and so inside the band. Only with the Fermi level there would the S vacancy (2+) cost nothing. By HSE06's edges that is too near the edge to tell whether p-type doping is hindered. This is with chemical potentials, counted from the elements at 0 K, of −5.94 eV for Y, −0.67 eV for Sb and −0.08 eV for S, in equilibrium with solid Sb₂S₃ from the Materials Project, solid Y₂S₃ from the Materials Project and solid YS₂ (structure by analogy). The limit depends on how stable solid YS₂ really is, for which only a predicted structure was used.", "In that growth, with the Fermi level at the valence-band top, the formation energies, in the order in which the donors would pin it, are 0.13 eV for the S vacancy (2+), 0.36 eV for interstitial Sb (3+), 1.52 eV for interstitial Y (3+), 2.53 eV for Y on S (5+), 2.07 eV for Y on S (4+, spin 1/2), 2.91 eV for interstitial Sb (5+), 2.61 eV for interstitial Sb (4+, spin 1/2), 1.00 eV for S on Sb (+), 3.07 eV for Y on S (3+), 1.50 eV for S on Y (+), 3.28 eV for Y on S (2+, spin 1/2) and 3.66 eV for Y on S (+). Where a defect costs more at a greater charge, by these energies it never takes that charge with the Fermi level in the gap. Around the S vacancy (2+), its 2 nearest Sb (at first 2.56 Å away) move about 0.45 Å outwards, and its nearest Y (at first 2.87 Å away) moves about 0.25 Å outwards.", "n-type limit: 0.18 eV, counted from the conduction-band bottom into the gap. With the Fermi level there, the Y vacancy (3−) costs nothing. By HSE06's edges that is too near the edge to tell whether n-type doping is hindered. This is with chemical potentials, counted from the elements at 0 K, of −5.27 eV for Y, 0.00 eV for Sb and −0.53 eV for S, in equilibrium with elemental Sb, solid Sb₂S₃ from the Materials Project and solid Y₂S₃ from the Materials Project.", "In that growth, with the Fermi level at the conduction-band bottom, the formation energies, in the order in which the acceptors would pin it, are −0.54 eV for the Y vacancy (3−), −0.43 eV for the Sb vacancy (3−), 0.60 eV for interstitial S (2−), 0.77 eV for the S vacancy (2−), 1.33 eV for S on Y (3−), 1.86 eV for S on Y (4−, spin 1/2), 2.34 eV for S on Y (5−), 0.74 eV for Sb on S (−), 1.00 eV for the S vacancy (−, spin 1/2), 1.47 eV for interstitial S (−, spin 1/2), 1.68 eV for S on Y (−), 3.82 eV for Y on S (2−, spin 1/2) and 4.00 eV for Y on S (−). Where a defect costs more at a greater charge, by these energies it never takes that charge with the Fermi level in the gap. For a lower form of Y on S (−) and Y on S (3−) there is only a rough estimate from PBEsol, by which each would pin the Fermi level later. Around the Y vacancy (3−), its 7 nearest S (at first 2.73 to 2.94 Å away) move about 0.1 Å outwards.", "S on Y (3+), S on Y (2+), Sb on Y (2+) and Sb on Y (+) are left out, since each doesn't hold that charge here, and takes electrons from the valence band or from distant atoms. Whether a defect holds a charge was tested only in PBEsol or r²SCAN, so a state that is left out might be held with the Fermi level between r²SCAN's band edge and HSE06's. The p-type limit lies beyond r²SCAN's own band edge, so such a state could pin the Fermi level sooner. A hole or an electron in a wide orbital that is made of a band's own states is taken to move with that band's edge from r²SCAN to HSE06. The formation energies above include that change, which is 0.36 eV for Y on S (3+), 0.18 eV for Y on S (4+, spin 1/2), 0.36 eV for S on Y (5−) and 0.18 eV for S on Y (4−, spin 1/2).", "The remaining notes are on the crystal's structure and ground state.", "The crystal's relaxation moved far from the starting structure.", "The crystal's strongest bonds, judged by their lengths, formed layers before its relaxation, and now form a three-dimensional network."]}, "run_times": {"this_property": ["Our DFT code, r²SCAN single point, 2 runs (10 atoms): 9 s (40 k-points) and 15 s (168 k-points) on 4 vCPUs (AMD EPYC).", "Our DFT code, r²SCAN single point with band energies (10 atoms, 40 k-points, bands at 93 k-points): 6 s on 16 vCPUs (AMD EPYC).", "Our DFT code, r²SCAN single point with band energies (10 atoms, 40 k-points, bands at 11 k-points): 7 s on 4 vCPUs (AMD EPYC).", "Our DFT code, HSE06 single point with band energies (10 atoms, 72 k-points, bands at 1 k-point): 77 s on 16 vCPUs (Intel Xeon).", "Our DFT code, r²SCAN single point with band energies (10 atoms, 96 k-points, bands at 4 k-points): 10 s on 4 vCPUs (Intel Xeon).", "Our DFT code, r²SCAN DFPT Γ-point phonons, permittivity and Born charges with their ground state (10 atoms, 90 k-points, further k-points of its own for the field's response): 66 s on 16 vCPUs (Intel Xeon).", "pydefect, finite-size charge corrections, 102 runs: 2 to 3 s each on 4 vCPUs, summing to 3.8 min.", "Its runs, timed or not, include those on the perfect crystal, and any on an element, but not those behind its hull of competing phases."]}}